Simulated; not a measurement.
{"formula": "Au7Al", "space_group": "Fm-3m", "property": "electric field gradients and quadrupole couplings", "method": {"name": "r²SCAN", "program": "dft", "known_error": "These runs use's own PAW data, which differ from the ground state's."}, "notes": ["The gradients are for atoms at rest. Vzz is the tensor's principal value of largest size. A coupling is the size of eQVzz/h, for the isotope's tabulated quadrupole moment Q (Stone, IAEA, INDC(NDS)-0833, 2021). A site's number counts its element's sites in the structure's order.", "Spin–orbit coupling is left out, which can move the gradients at and beside Au. In our tests it moved some heavy elements' by next to nothing, and Bi's in Bi₂Se₃ by over half."], "structure": {"cell": {"a": 8.199}, "sites": [["Au", "4a", 0, 0, 0], ["Au", "24d", 0, 0.25, 0.25], ["Al", "4b", 0.5, 0.5, 0.5]], "relaxed_in": "r²SCAN", "starting_structure": "a calculated one from the Alexandria database"}, "values": {"sites": {"Au1": {"Vzz_1e21_V_per_m2": 0.0}, "Au2": {"Vzz_1e21_V_per_m2": 7.11, "asymmetry": 0.36, "Vzz_axis": "along ⟨110⟩ (towards a neighbouring Al)", "isotope": "197Au", "quadrupole_coupling_size_MHz": 94.1, "highest_NQR_line_MHz": 48.0}, "Al": {"Vzz_1e21_V_per_m2": 0.0}}}, "ground_state": {"method": "r²SCAN", "program": "dft", "energy_above_hull_meV_per_atom": 52, "magnetic_order": "none"}, "notes_on_the_results": {"notes": ["By Löwdin's projections in the DFT code, Au2's d orbitals hold 9.73 electrons, and dxy + dx²−y² − (dxz + dyz)/2 − dz² is +0.04, with z along the axis of Vzz. These counts move charge from anions to cations, so they compare only between sites with like neighbours, and to about 0.03 electron. A positive imbalance makes Vzz more positive, but uneven p orbitals, which aren't counted, often outweigh it.", "The gradient at Au2 is less sure than the known error says. Those of linear gold(I) were 11 to 38% too small, and those of square-planar gold(III) up to 1.9 mm/s off, most of all where the measured one is near zero."]}, "run_times": {"this_property": ["r²SCAN single point with electric field gradients (8 atoms, 14×14×14 k-mesh): 42 s on 4 vCPUs (Intel Xeon).", "r²SCAN single point with electric field gradients on a coarser k-mesh as a check (8 atoms, 11×11×11 k-mesh): 17 s on 4 vCPUs (Intel Xeon).", "r²SCAN single point (8 atoms, 9×9×9 k-mesh): 10 s on 4 vCPUs (AMD EPYC).", "Together these used 4.6 vCPU-minutes."]}}